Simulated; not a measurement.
{"formula": "AgSnBr3", "space_group": "P2_1/m", "property": "refractive index and optical absorption", "method": {"name": "r²SCAN+rVV10 by independent particles, moved to HSE06's gap, without excitons, local fields, phonons or spin–orbit coupling", "program": "dft", "known_error": "In our tests on 54 crystals with direct gaps over 1.2 eV, it missed the refractive index measured below the gap by 3% on average, while Abbe numbers were about a quarter too high, and absorption near the edge was often only half the measured."}, "notes": ["Local fields would lower the index and the absorption most for light polarised perpendicular to its layers. In our tests on four layered semiconductors, that index less the one within the layers was 0.2 to 0.6 too high, so a large birefringence may be half the real one, and a small one many times too small or of the wrong sign.", "The onsets share the error of HSE06's gap. In our tests on 80 compounds of Cu or Ag, HSE06 missed the measured gap by 0.35 eV on average, and was usually too narrow.", "If this is a halide perovskite, its gap with the coupling is far too narrow: in our tests by 0.5 eV with germanium, and in static cubic cells by 1.1 to 2.1 with tin and 1.5 with lead.", "Coordinates of k are in the reciprocal axes of the conventional cell.", "The remaining notes are on the crystal's structure and ground state.", "r²SCAN+rVV10 puts Cu's and Ag's filled d levels too high, so such a compound's gap is typically 1 to 2 eV too narrow, and can close."], "caution": "Some of these results are doubtful; see the notes after them.", "structure": {"cell": {"a": 5.974, "b": 4.185, "c": 11.823, "beta": 101.66}, "sites": [["Ag", "2e", 0.2209, 0.25, 0.4339], ["Sn", "2e", 0.321, 0.25, 0.8101], ["Br", "2e", -0.1433, 0.25, 0.7283], ["Br", "2e", 0.7027, 0.25, 0.4003], ["Br", "2e", 0.7723, 0.25, 1.0443]], "relaxed_in": "r²SCAN+rVV10", "starting_structure": "a calculated one from the Alexandria database"}, "values": {"refractive_index_at_long_wavelengths": 2.29, "electronic_permittivity": 5.24, "refractive_index_at_589_nm": 2.42, "refractive_index_at_589_nm_by_polarisation": {"at 3° from a": 2.37, "along b": 2.43, "nearly perpendicular to the ab plane": 2.46}, "birefringence_at_long_wavelengths": 0.071, "birefringence_at_589_nm": 0.088, "abbe_number": 13, "onset_of_direct_absorption_at_1_per_μm_eV": 3.53, "onset_above_band_gap_eV": 0.45, "onset_of_direct_absorption_at_10_per_μm_eV": 3.74, "direct_absorption_at_589_nm_per_μm": 0, "efficiency_of_an_ideal_solar_cell_0.5_μm_thick_by_direct_absorption_percent": 1.1}, "ground_state": {"method": "r²SCAN+rVV10", "program": "dft", "energy_above_hull_meV_per_atom": 20, "magnetic_order": "none"}, "notes_on_the_results": {"notes": ["Every transition is moved up by 0.73 eV, which makes the least direct gap 3.42 eV, as in HSE06. The band gap in HSE06 is 3.07 eV, and without phonons nothing is absorbed between the two.", "The transition across r²SCAN+rVV10's least direct gap, at a point near k = (0.16, 0, 0.39), is weak: its Kane energy 2|p|²/m is 0.06 eV, as a mean over polarisations. The first transition at that point whose mean Kane energy is 1 eV or more lies 0.33 eV higher.", "Some polarisation reaches 1 per μm at 3.49 eV, and at 3.57 eV all of them do, a spread of 0.08 eV. The first polarisation lies nearly perpendicular to the ab plane and the last at 17° from a, 75° apart.", "Up to 10 eV, the mean ε₂, smoothed by 0.1 eV, has peaks of 7.6 at 5.0 eV and 6.4 at 6.6 eV.", "Sunlight (AM1.5G) offers 1.5 mA/cm² above the band gap of 3.07 eV, of which a film 500 nm thick on a mirror, with no reflection at its front, absorbs 0.4 by direct transitions. With only the radiative loss of a perfect absorber with that gap, a film's efficiency would be 1.1%. With so indirect a gap a real film also absorbs with a phonon's help, as silicon does, and could be far more efficient.", "Spin–orbit coupling, which is left out, narrows the least direct gap by 0.11 eV, and may move the onsets by as much.", "The remaining notes are on the crystal's structure and ground state.", "The crystal's relaxation moved far from the starting structure."]}, "run_times": {"this_property": ["HSE06 single point with band energies (10 atoms, 32 k-points, bands at 8 k-points): 28 s on 16 vCPUs (Intel Xeon).", "r²SCAN+rVV10 single point with independent-particle optics (10 atoms, 60 k-points, 106 bands, k·p interpolation between the k-points): 81 s on 4 vCPUs (Intel Xeon).", "r²SCAN+rVV10 single point with independent-particle optics (10 atoms, 60 k-points, 1 k-point for the optics, 23 empty bands): 42 s on 4 vCPUs (Intel Xeon).", "Together these used 16 vCPU-minutes."]}}